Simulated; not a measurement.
{"series": "The cleavage of rutile-type IrO2", "what_changes": "the plane", "about": "These values are gathered from the members' own records, and the series may have further members that aren't given here. A pair of members is compared in the methods that have both. The methods disagree on it if two put it in opposite orders, each by more than any stated margin, and it's otherwise too close to tell if one is within that margin. Signs are counted likewise. A percentage is null where the mean size is within the margin. Agreement between methods doesn't show that they're right.", "quantities": [{"quantity": "the lowest relaxed work of separation, in J/m²", "methods_and_checks": ["The work of separation is the energy to part the crystal at a cut, per unit area, and so is the sum of the two new faces' energies. The rigid one moves the two sides apart with no atom relaxed, and the traction is its slope with the opening. r²SCAN relaxed a member in VASP 6.6.1 (a patched build), and any other functional is a single point on its structures, strained to its own lattice but for HSE06 and r²SCAN+rVV10. The main method missed its check against published measurements, most of them taken from abstracts or at second hand: Griffith's toughness was off by 64% (1.3 MPa√m) at the median of 12 measured planes of metallic crystals, and too low in 9, as plastic flow adds to the real one, and the order was right in 60% of the pairs whose measurements differ by over 30%. The plane of lowest toughness was one that is seen to cleave most readily in 36 of 47 crystals."], "members": [{"member": "(1 0 0)", "note": "From either of two starts, a single point for PBEsol's value kept under half the moments of the state that it repeats, so it may be another magnetic state's. From either of two starts, a single point for RPBE's value kept under half the moments of the state that it repeats, so it may be another magnetic state's. r²SCAN gave the host's atoms at the faces moments of up to 0.48 μB, though the crystal isn't a magnet. It tends to overstate metals' magnetism.", "r2SCAN": 4.69, "PBEsol": 4.53, "RPBE": 3.2, "r2SCAN+rVV10": 5.29}, {"member": "(1 1 0)", "note": "From either of two starts, a single point for r²SCAN's value kept under half the moments of the state that it repeats, so it may be another magnetic state's. From either of two starts, a single point for PBEsol's value kept under half the moments of the state that it repeats, so it may be another magnetic state's. From either of two starts, a single point for RPBE's value kept under half the moments of the state that it repeats, so it may be another magnetic state's. From either of two starts, a single point for r²SCAN+rVV10's value kept under half the moments of the state that it repeats, so it may be another magnetic state's.", "r2SCAN": 3.54, "PBEsol": 3.4, "RPBE": 2.43, "r2SCAN+rVV10": 4.08}, {"member": "(0 0 1)", "note": "From either of two starts, a single point for PBEsol's value kept under half the moments of the state that it repeats, so it may be another magnetic state's. From either of two starts, a single point for RPBE's value kept under half the moments of the state that it repeats, so it may be another magnetic state's. r²SCAN gave the host's atoms at the faces moments of up to 1.53 μB, though the crystal isn't a magnet. It tends to overstate metals' magnetism. The wider slab's relaxation reaches its held middle, whose bonds changed by up to 0.8% and whose forces reach 0.6 eV/Å. So a thicker slab may give a lower work.", "r2SCAN": 5.26, "PBEsol": 4.95, "RPBE": 3.4, "r2SCAN+rVV10": 5.87}, {"member": "(1 0 1)", "note": "No wider cell was searched.", "r2SCAN": 4.0, "PBEsol": 3.86, "RPBE": 2.71, "r2SCAN+rVV10": 4.55}], "agreement": {"margin": 0.03, "all methods": {"on_each_member's_sign": {"agree": 4, "disagree": 0}, "on_each_pair's_order": {"agree": 6, "disagree": 0}}, "PBEsol against r2SCAN": {"on_each_member's_sign": {"agree": 4, "disagree": 0}, "on_each_pair's_order": {"agree": 6, "disagree": 0}, "mean_difference": -0.188, "mean_absolute_difference_as_percent_of_the_mean_size": 4.3, "mean_absolute_difference_in_changes_between_members_as_percent_of_their_mean_size": 9.1}, "RPBE against r2SCAN": {"on_each_member's_sign": {"agree": 4, "disagree": 0}, "on_each_pair's_order": {"agree": 6, "disagree": 0}, "mean_difference": -1.44, "mean_absolute_difference_as_percent_of_the_mean_size": 32.9, "mean_absolute_difference_in_changes_between_members_as_percent_of_their_mean_size": 41.9}, "r2SCAN+rVV10 against r2SCAN": {"on_each_member's_sign": {"agree": 4, "disagree": 0}, "on_each_pair's_order": {"agree": 6, "disagree": 0}, "mean_difference": 0.575, "mean_absolute_difference_as_percent_of_the_mean_size": 13.2, "mean_absolute_difference_in_changes_between_members_as_percent_of_their_mean_size": 4.4}}}, {"quantity": "the rigid work of separation, in J/m²", "methods_and_checks": ["The work of separation is the energy to part the crystal at a cut, per unit area, and so is the sum of the two new faces' energies. The rigid one moves the two sides apart with no atom relaxed, and the traction is its slope with the opening. r²SCAN relaxed a member in VASP 6.6.1 (a patched build), and any other functional is a single point on its structures, strained to its own lattice but for HSE06 and r²SCAN+rVV10. The main method missed its check against published measurements, most of them taken from abstracts or at second hand: Griffith's toughness was off by 64% (1.3 MPa√m) at the median of 12 measured planes of metallic crystals, and too low in 9, as plastic flow adds to the real one, and the order was right in 60% of the pairs whose measurements differ by over 30%. The plane of lowest toughness was one that is seen to cleave most readily in 36 of 47 crystals."], "members": [{"member": "(1 0 0)", "note": "From either of two starts, a single point for PBEsol's value kept under half the moments of the state that it repeats, so it may be another magnetic state's. From either of two starts, a single point for RPBE's value kept under half the moments of the state that it repeats, so it may be another magnetic state's. r²SCAN gave the host's atoms at the faces moments of up to 0.48 μB, though the crystal isn't a magnet. It tends to overstate metals' magnetism.", "r2SCAN": 5.05, "PBEsol": 4.88, "RPBE": 3.6, "r2SCAN+rVV10": 5.63}, {"member": "(1 1 0)", "note": "From either of two starts, a single point for r²SCAN's value kept under half the moments of the state that it repeats, so it may be another magnetic state's. From either of two starts, a single point for PBEsol's value kept under half the moments of the state that it repeats, so it may be another magnetic state's. From either of two starts, a single point for RPBE's value kept under half the moments of the state that it repeats, so it may be another magnetic state's. From either of two starts, a single point for r²SCAN+rVV10's value kept under half the moments of the state that it repeats, so it may be another magnetic state's.", "r2SCAN": 3.69, "PBEsol": 3.56, "RPBE": 2.62, "r2SCAN+rVV10": 4.23}, {"member": "(0 0 1)", "note": "From either of two starts, a single point for PBEsol's value kept under half the moments of the state that it repeats, so it may be another magnetic state's. From either of two starts, a single point for RPBE's value kept under half the moments of the state that it repeats, so it may be another magnetic state's. r²SCAN gave the host's atoms at the faces moments of up to 1.53 μB, though the crystal isn't a magnet. It tends to overstate metals' magnetism. The wider slab's relaxation reaches its held middle, whose bonds changed by up to 0.8% and whose forces reach 0.6 eV/Å. So a thicker slab may give a lower work.", "r2SCAN": 6.33, "PBEsol": 6.28, "RPBE": 4.82, "r2SCAN+rVV10": 6.88}, {"member": "(1 0 1)", "note": "No wider cell was searched.", "r2SCAN": 4.65, "PBEsol": 4.51, "RPBE": 3.35, "r2SCAN+rVV10": 5.21}], "agreement": {"margin": 0.03, "all methods": {"on_each_member's_sign": {"agree": 4, "disagree": 0}, "on_each_pair's_order": {"agree": 6, "disagree": 0}}, "PBEsol against r2SCAN": {"on_each_member's_sign": {"agree": 4, "disagree": 0}, "on_each_pair's_order": {"agree": 6, "disagree": 0}, "mean_difference": -0.123, "mean_absolute_difference_as_percent_of_the_mean_size": 2.5, "mean_absolute_difference_in_changes_between_members_as_percent_of_their_mean_size": 4.4}, "RPBE against r2SCAN": {"on_each_member's_sign": {"agree": 4, "disagree": 0}, "on_each_pair's_order": {"agree": 6, "disagree": 0}, "mean_difference": -1.33, "mean_absolute_difference_as_percent_of_the_mean_size": 27.0, "mean_absolute_difference_in_changes_between_members_as_percent_of_their_mean_size": 17.7}, "r2SCAN+rVV10 against r2SCAN": {"on_each_member's_sign": {"agree": 4, "disagree": 0}, "on_each_pair's_order": {"agree": 6, "disagree": 0}, "mean_difference": 0.557, "mean_absolute_difference_as_percent_of_the_mean_size": 11.3, "mean_absolute_difference_in_changes_between_members_as_percent_of_their_mean_size": 1.6}}}, {"quantity": "the peak of the rigid traction, in GPa", "methods_and_checks": ["The work of separation is the energy to part the crystal at a cut, per unit area, and so is the sum of the two new faces' energies. The rigid one moves the two sides apart with no atom relaxed, and the traction is its slope with the opening. r²SCAN relaxed a member in VASP 6.6.1 (a patched build), and any other functional is a single point on its structures, strained to its own lattice but for HSE06 and r²SCAN+rVV10. The main method missed its check against published measurements, most of them taken from abstracts or at second hand: Griffith's toughness was off by 64% (1.3 MPa√m) at the median of 12 measured planes of metallic crystals, and too low in 9, as plastic flow adds to the real one, and the order was right in 60% of the pairs whose measurements differ by over 30%. The plane of lowest toughness was one that is seen to cleave most readily in 36 of 47 crystals."], "members": [{"member": "(1 0 0)", "note": "From either of two starts, a single point for PBEsol's value kept under half the moments of the state that it repeats, so it may be another magnetic state's. From either of two starts, a single point for RPBE's value kept under half the moments of the state that it repeats, so it may be another magnetic state's. r²SCAN gave the host's atoms at the faces moments of up to 0.48 μB, though the crystal isn't a magnet. It tends to overstate metals' magnetism.", "r2SCAN": 42.9, "PBEsol": 42.8, "RPBE": 33.5, "r2SCAN+rVV10": 44.9}, {"member": "(1 1 0)", "note": "From either of two starts, a single point for r²SCAN's value kept under half the moments of the state that it repeats, so it may be another magnetic state's. From either of two starts, a single point for PBEsol's value kept under half the moments of the state that it repeats, so it may be another magnetic state's. From either of two starts, a single point for RPBE's value kept under half the moments of the state that it repeats, so it may be another magnetic state's. From either of two starts, a single point for r²SCAN+rVV10's value kept under half the moments of the state that it repeats, so it may be another magnetic state's.", "r2SCAN": 34.5, "PBEsol": 34.7, "RPBE": 26.3, "r2SCAN+rVV10": 36.6}, {"member": "(0 0 1)", "note": "From either of two starts, a single point for PBEsol's value kept under half the moments of the state that it repeats, so it may be another magnetic state's. From either of two starts, a single point for RPBE's value kept under half the moments of the state that it repeats, so it may be another magnetic state's. r²SCAN gave the host's atoms at the faces moments of up to 1.53 μB, though the crystal isn't a magnet. It tends to overstate metals' magnetism. The wider slab's relaxation reaches its held middle, whose bonds changed by up to 0.8% and whose forces reach 0.6 eV/Å. So a thicker slab may give a lower work.", "r2SCAN": 59.2, "PBEsol": 60.7, "RPBE": 49.3, "r2SCAN+rVV10": 61.0}, {"member": "(1 0 1)", "note": "No wider cell was searched.", "r2SCAN": 46.8, "PBEsol": 47.4, "RPBE": 37.4, "r2SCAN+rVV10": 48.7}], "agreement": {"margin": 0.3, "all methods": {"on_each_member's_sign": {"agree": 4, "disagree": 0}, "on_each_pair's_order": {"agree": 6, "disagree": 0}}, "PBEsol against r2SCAN": {"on_each_member's_sign": {"agree": 4, "disagree": 0}, "on_each_pair's_order": {"agree": 6, "disagree": 0}, "mean_difference": 0.55, "mean_absolute_difference_as_percent_of_the_mean_size": 1.3, "mean_absolute_difference_in_changes_between_members_as_percent_of_their_mean_size": 6.7}, "RPBE against r2SCAN": {"on_each_member's_sign": {"agree": 4, "disagree": 0}, "on_each_pair's_order": {"agree": 6, "disagree": 0}, "mean_difference": -9.23, "mean_absolute_difference_as_percent_of_the_mean_size": 20.1, "mean_absolute_difference_in_changes_between_members_as_percent_of_their_mean_size": 6.5}, "r2SCAN+rVV10 against r2SCAN": {"on_each_member's_sign": {"agree": 4, "disagree": 0}, "on_each_pair's_order": {"agree": 6, "disagree": 0}, "mean_difference": 1.95, "mean_absolute_difference_as_percent_of_the_mean_size": 4.3, "mean_absolute_difference_in_changes_between_members_as_percent_of_their_mean_size": 1.3}}}, {"quantity": "Griffith's toughness at its least, in MPa√m", "methods_and_checks": ["The work of separation is the energy to part the crystal at a cut, per unit area, and so is the sum of the two new faces' energies. The rigid one moves the two sides apart with no atom relaxed, and the traction is its slope with the opening. r²SCAN relaxed a member in VASP 6.6.1 (a patched build), and any other functional is a single point on its structures, strained to its own lattice but for HSE06 and r²SCAN+rVV10. The main method missed its check against published measurements, most of them taken from abstracts or at second hand: Griffith's toughness was off by 64% (1.3 MPa√m) at the median of 12 measured planes of metallic crystals, and too low in 9, as plastic flow adds to the real one, and the order was right in 60% of the pairs whose measurements differ by over 30%. The plane of lowest toughness was one that is seen to cleave most readily in 36 of 47 crystals."], "members": [{"member": "(1 0 0)", "note": "From either of two starts, a single point for PBEsol's value kept under half the moments of the state that it repeats, so it may be another magnetic state's. From either of two starts, a single point for RPBE's value kept under half the moments of the state that it repeats, so it may be another magnetic state's. r²SCAN gave the host's atoms at the faces moments of up to 0.48 μB, though the crystal isn't a magnet. It tends to overstate metals' magnetism.", "r2SCAN": 1.05}, {"member": "(1 1 0)", "note": "From either of two starts, a single point for r²SCAN's value kept under half the moments of the state that it repeats, so it may be another magnetic state's. From either of two starts, a single point for PBEsol's value kept under half the moments of the state that it repeats, so it may be another magnetic state's. From either of two starts, a single point for RPBE's value kept under half the moments of the state that it repeats, so it may be another magnetic state's. From either of two starts, a single point for r²SCAN+rVV10's value kept under half the moments of the state that it repeats, so it may be another magnetic state's.", "r2SCAN": 0.91}, {"member": "(0 0 1)", "note": "From either of two starts, a single point for PBEsol's value kept under half the moments of the state that it repeats, so it may be another magnetic state's. From either of two starts, a single point for RPBE's value kept under half the moments of the state that it repeats, so it may be another magnetic state's. r²SCAN gave the host's atoms at the faces moments of up to 1.53 μB, though the crystal isn't a magnet. It tends to overstate metals' magnetism. The wider slab's relaxation reaches its held middle, whose bonds changed by up to 0.8% and whose forces reach 0.6 eV/Å. So a thicker slab may give a lower work.", "r2SCAN": 1.51}, {"member": "(1 0 1)", "note": "No wider cell was searched.", "r2SCAN": 1.2}]}]}